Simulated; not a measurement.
{"material": "amorphous SiO₂/largely crystalline HfO₂ with an oxide layer of 75% Ce and 25% Lu", "family": "dipole layers between amorphous silica and largely crystalline hafnia", "design": {"dopant": "Lu", "codopant": "Ce", "share": 75}, "added_cations_1e14_per_cm2": {"Ce": 5.44, "Lu": 1.81}, "method": "Learned potentials made this structure. NEP89 quenched the two films, and PET-MAD relaxed them, and then, with every mass set to 25 u, melted the middle of the stack at 5000 K, held it at 3200 K for 4.5 ps, cooled it to 1400 K in 9 ps and then to 100 K, and relaxed it. r²SCAN at 500 eV (PAW, Γ point, dipole correction) then relaxed it for up to 12 steps, towards 0.12 eV/Å. Atoms tagged 0 stayed where the potentials put them, and those tagged 2 moved as one body. The undoped stacks' and crystalline oxides' values were calculated beforehand in the DFT code, with the same PAW files. A threshold shift is the vacuum step of a blank, which is the same stack with a layer of HfO₂, less this stack's.", "check_against_measurements": "This method missed its check: for six elements, differences between mean shifts were 0.32 V off, where 0.25 was allowed and predicting no change gives 0.44. That supports a large change's direction, and not its size. The other quantities are unchecked. No measured shift was compared for Ce. No measured shift was compared for Lu.", "limits": "There is no silicon channel, gate metal or fixed charge, and the layer was put at the interface by hand. The potentials have no explicit long-range electrostatics. PET-MAD's energies favour large dipoles more than r²SCAN's do, so it probably exaggerates differences between layers. The slab's free faces can set its gap. The melt's height is fixed by an assumed volume for each oxide, which the added thickness mostly repeats.", "note": "This is one small glass. Its step scatters from glass to glass by 0.6 to 1.2 V, depending on the layer, so only the mean of many is a prediction. A state's shares are as the DFT code divides it among the atoms, and another division would give other shares.", "zero_of_the_shifts": "The blank only adds HfO₂ to HfO₂, which should shift nothing, yet its vacuum step lies 0.26 ± 0.05 V from that of the stack with no layer, for an unknown cause. So the zero of these shifts is unsure by about that much, and those from the blank were mostly more negative than the measured ones.", "threshold_shift_of_all_cells_V": {"mean": -0.427, "standard_error": 0.062, "cells": 127, "mean_from_the_stack_with_no_layer": -0.159}, "r2SCAN": {"vacuum_step_hafnia_less_silica_eV": -0.672, "slab_gap_eV": 1.135, "highest_filled_state_shares": {"O": 0.95, "Si": 0.0, "Hf": 0.05, "Ce": 0.0, "Lu": 0.0}, "lowest_empty_state_shares": {"O": 0.03, "Si": 0.0, "Hf": 0.0, "Ce": 0.97, "Lu": 0.0}, "threshold_shift_V": -0.102, "largest_force_left_eV_per_angstrom": 0.087, "dopants": {"Ce": {"effective_coordination_number": 4.64, "oxygen_bond_angstrom": 2.211, "share_of_its_oxygens_on_Si": 0.39, "share_of_its_oxygens_on_Hf": 0.64}, "Lu": {"effective_coordination_number": 4.76, "oxygen_bond_angstrom": 2.183, "share_of_its_oxygens_on_Si": 0.8, "share_of_its_oxygens_on_Hf": 0.6}}, "Si_O_Si_bridges": 39, "oxygens_on_one_Si": 19, "O_O_bonds": 0}, "structure_from_the_learned_potentials": {"cell_angstrom": [10.5, 10.5, 30.0], "elements": "O O O O O O Si O O O O Si O Si O O O O O O Si Si O O O Si O O Si Si O O Si O O O Si Si O O O Si O Si O Si O O O O O Si Si Si O O Si Si O Si O Si O Si O O O Si O O O Si O O O Hf O O O Hf Hf Hf O O O Hf Hf O O O O O O O O O O O Hf O O Hf O Hf O Hf O O Hf Hf O O Hf O O Hf Hf Hf O O O O O Hf Hf Hf O O O O O O Hf O O O Hf Hf O O Hf Hf O O O O Ce O O Ce Lu O O O O O Ce Ce Ce O O O O Ce Lu O O", "tags": "10001101011011010100010001101011110100110100101110011000110110110010001012112222121121221212222111111221211221212112211222212111121221121112221211111111111111111111111", "positions_angstrom": [[2.69, 5.909, 12.224], [0.661, 9.747, 8.442], [6.392, 0.08, 6.177], [7.056, 6.276, 8.067], [8.174, 2.177, 12.062], [6.983, 3.774, 9.946], [3.548, 4.322, 8.688], [3.161, 4.279, 14.373], [1.014, 5.761, 5.819], [5.143, 9.359, 10.71], [6.525, 8.123, 15.505], [2.032, 4.522, 6.118], [5.028, 6.859, 11.573], [6.567, 9.817, 10.14], [0.21, 8.219, 6.324], [8.838, 1.981, 9.691], [8.786, 9.761, 7.166], [3.76, 5.375, 9.862], [6.623, 9.384, 8.591], [3.448, 2.837, 9.336], [7.683, 5.137, 8.998], [4.744, 8.431, 11.963], [4.848, 4.446, 7.719], [6.923, 8.059, 6.241], [3.56, 4.6, 5.466], [0.676, 7.042, 9.667], [0.962, 2.712, 15.973], [0.083, 6.417, 8.23], [1.723, 9.805, 9.675], [8.781, 2.547, 8.191], [7.693, 8.884, 10.872], [1.92, 8.143, 9.752], [5.12, 8.448, 14.683], [3.263, 8.796, 12.437], [0.452, 0.403, 6.063], [3.647, 1.822, 13.274], [10.4, 6.648, 6.62], [6.131, 1.59, 6.744], [1.03, 5.691, 10.453], [2.017, 3.469, 12.076], [1.228, 3.154, 5.669], [3.408, 3.363, 13.007], [7.602, 1.926, 7.303], [0.953, 1.858, 6.63], [9.985, 7.834, 10.417], [5.069, 4.354, 6.112], [8.102, 6.103, 10.276], [8.682, 7.295, 12.694], [10.233, 3.912, 11.529], [2.431, 1.623, 7.239], [10.278, 2.245, 7.684], [0.55, 1.276, 15.384], [7.477, 2.324, 10.625], [3.51, 1.493, 8.432], [5.62, 2.829, 5.792], [5.017, 1.381, 7.898], [8.548, 7.486, 11.084], [8.242, 4.538, 17.262], [8.871, 6.285, 6.134], [4.083, 5.574, 11.432], [1.105, 0.127, 10.943], [7.275, 6.494, 6.475], [0.42, 1.121, 13.735], [1.092, 4.868, 11.863], [2.263, 4.556, 7.73], [8.531, 4.134, 8.059], [6.617, 0.948, 10.337], [10.399, 9.663, 6.996], [6.222, 5.468, 5.72], [3.064, 0.186, 9.241], [6.974, 0.712, 14.852], [7.186, 9.444, 7.056], [4.078, 5.434, 17.419], [4.037, 10.253, 24.522], [6.172, 1.149, 18.87], [9.059, 7.78, 20.423], [9.274, 2.607, 22.52], [7.533, 7.813, 24.476], [7.539, 10.256, 24.524], [5.784, 3.854, 24.104], [5.834, 2.343, 20.433], [7.536, 1.196, 22.999], [8.591, 5.624, 16.055], [7.655, 1.454, 20.984], [4.035, 2.56, 24.471], [2.225, 2.51, 20.247], [4.04, 6.441, 22.998], [9.286, 0.077, 22.71], [2.07, 3.979, 18.795], [4.034, 5.004, 24.53], [5.922, 7.586, 18.361], [2.28, 2.6, 22.519], [0.54, 5.0, 24.534], [9.281, 7.854, 22.519], [5.788, 0.078, 22.707], [7.346, 3.879, 20.258], [1.062, 9.556, 17.878], [3.951, 1.946, 16.605], [3.754, 7.076, 18.46], [5.094, 10.153, 17.241], [9.461, 4.423, 18.364], [5.789, 9.106, 24.096], [5.782, 2.604, 22.516], [6.076, 5.507, 19.784], [7.534, 5.005, 24.534], [9.054, 2.855, 20.407], [7.521, 6.506, 20.852], [0.53, 2.558, 24.475], [9.283, 3.855, 24.109], [5.996, 9.569, 18.95], [5.788, 5.325, 22.714], [10.487, 9.255, 20.286], [7.536, 6.444, 23.004], [4.35, 6.458, 20.316], [5.788, 8.753, 13.196], [2.29, 9.103, 24.097], [0.54, 6.438, 23.002], [1.028, 7.78, 16.807], [3.904, 9.161, 19.341], [2.296, 7.85, 22.512], [7.529, 2.562, 24.477], [4.043, 7.811, 24.47], [9.288, 5.328, 22.722], [3.096, 10.406, 17.144], [4.036, 1.192, 22.997], [2.448, 6.342, 14.265], [9.365, 7.418, 18.379], [9.324, 8.14, 15.839], [0.852, 1.174, 20.882], [0.545, 7.809, 24.469], [0.164, 6.461, 20.826], [2.288, 5.322, 22.712], [9.287, 9.107, 24.102], [0.423, 3.737, 20.614], [2.981, 8.288, 16.893], [0.538, 10.25, 24.528], [0.547, 5.267, 19.284], [7.667, 7.398, 17.098], [9.397, 1.713, 18.843], [2.284, 0.074, 22.708], [0.535, 1.19, 23.001], [2.286, 3.854, 24.104], [7.612, 9.56, 17.363], [5.789, 7.853, 22.512], [1.118, 7.827, 14.701], [9.732, 0.544, 16.02], [6.054, 1.572, 16.637], [4.853, 3.877, 19.749], [3.97, 1.463, 20.911], [1.976, 9.724, 20.302], [2.725, 10.481, 13.577], [2.47, 1.053, 18.8], [0.641, 5.477, 13.323], [7.539, 3.176, 16.821], [7.124, 5.517, 17.994], [1.517, 5.803, 16.101], [10.393, 1.912, 11.706], [9.47, 10.289, 18.345], [8.249, 9.767, 14.77], [4.182, 9.747, 14.986], [4.56, 4.174, 12.13], [7.77, 9.266, 19.911], [4.229, 7.097, 14.616], [2.753, 3.883, 16.658], [9.685, 6.536, 14.344], [1.71, 6.84, 18.604], [1.846, 0.27, 15.586]]}, "structure_after_r2SCAN": {"cell_angstrom": [10.5, 10.5, 30.0], "elements": "O O O O O O Si O O O O Si O Si O O O O O O Si Si O O O Si O O Si Si O O Si O O O Si Si O O O Si O Si O Si O O O O O Si Si Si O O Si Si O Si O Si O Si O O O Si O O O Si O O O Hf O O O Hf Hf Hf O O O Hf Hf O O O O O O O O O O O Hf O O Hf O Hf O Hf O O Hf Hf O O Hf O O Hf Hf Hf O O O O O Hf Hf Hf O O O O O O Hf O O O Hf Hf O O Hf Hf O O O O Ce O O Ce Lu O O O O O Ce Ce Ce O O O O Ce Lu O O", "tags": "10001101011011010100010001101011110100110100101110011000110110110010001012112222121121221212222111111221211221212112211222212111121221121112221211111111111111111111111", "positions_angstrom": [[2.537, 5.752, 12.228], [0.661, 9.747, 8.442], [6.392, 0.08, 6.177], [7.056, 6.276, 8.067], [8.098, 2.191, 12.027], [6.949, 3.774, 9.92], [3.548, 4.322, 8.688], [2.847, 4.014, 14.316], [1.014, 5.761, 5.819], [5.147, 9.209, 10.652], [6.124, 7.838, 15.426], [2.032, 4.522, 6.118], [4.936, 6.729, 11.628], [6.541, 9.795, 10.138], [0.21, 8.219, 6.324], [8.742, 1.901, 9.657], [8.786, 9.761, 7.166], [3.726, 5.347, 9.886], [6.623, 9.384, 8.591], [3.448, 2.837, 9.336], [7.683, 5.137, 8.998], [4.629, 8.319, 11.881], [4.848, 4.446, 7.719], [6.923, 8.059, 6.241], [3.56, 4.6, 5.466], [0.67, 7.028, 9.656], [0.486, 2.362, 15.862], [0.083, 6.417, 8.23], [1.746, 9.766, 9.666], [8.781, 2.547, 8.191], [7.722, 8.927, 10.888], [1.918, 8.108, 9.694], [4.747, 8.255, 14.6], [3.128, 8.713, 12.213], [0.452, 0.403, 6.063], [3.429, 1.631, 13.162], [10.4, 6.648, 6.62], [6.131, 1.59, 6.744], [1.037, 5.645, 10.362], [1.857, 3.319, 11.945], [1.228, 3.154, 5.669], [3.205, 3.18, 12.932], [7.602, 1.926, 7.303], [0.953, 1.858, 6.63], [10.0, 7.784, 10.494], [5.069, 4.354, 6.112], [8.079, 6.107, 10.281], [8.518, 7.291, 12.711], [10.152, 3.825, 11.184], [2.431, 1.623, 7.239], [10.278, 2.245, 7.684], [0.135, 0.941, 15.206], [7.392, 2.31, 10.591], [3.51, 1.493, 8.432], [5.62, 2.829, 5.792], [5.017, 1.381, 7.898], [8.52, 7.483, 11.089], [7.822, 4.182, 17.123], [8.871, 6.285, 6.134], [3.965, 5.463, 11.48], [1.16, 0.018, 10.996], [7.275, 6.494, 6.475], [0.13, 0.938, 13.547], [0.976, 4.742, 11.704], [2.263, 4.556, 7.73], [8.531, 4.134, 8.059], [6.52, 0.924, 10.366], [10.399, 9.663, 6.996], [6.222, 5.468, 5.72], [3.064, 0.186, 9.241], [6.595, 0.332, 14.753], [7.186, 9.444, 7.056], [3.608, 5.143, 17.162], [3.616, 9.935, 24.36], [5.776, 0.797, 18.708], [8.671, 7.464, 20.282], [8.853, 2.288, 22.359], [7.113, 7.495, 24.315], [7.119, 9.938, 24.363], [5.364, 3.536, 23.943], [5.414, 2.013, 20.268], [7.115, 0.878, 22.838], [8.18, 5.266, 15.923], [7.247, 1.118, 20.805], [3.614, 2.242, 24.31], [1.798, 2.185, 20.107], [3.619, 6.122, 22.837], [8.866, -0.242, 22.549], [1.666, 3.653, 18.667], [3.613, 4.686, 24.368], [5.506, 7.228, 18.224], [1.859, 2.282, 22.358], [0.119, 4.682, 24.373], [8.861, 7.536, 22.357], [5.368, -0.241, 22.546], [6.931, 3.565, 20.154], [0.629, 9.259, 17.693], [3.512, 1.592, 16.483], [3.342, 6.728, 18.295], [4.666, 9.786, 17.118], [9.038, 4.091, 18.228], [5.368, 8.787, 23.935], [5.362, 2.286, 22.355], [5.679, 5.178, 19.654], [7.114, 4.687, 24.372], [8.626, 2.54, 20.27], [7.127, 6.2, 20.686], [0.109, 2.24, 24.313], [8.863, 3.537, 23.947], [5.576, 9.214, 18.82], [5.367, 5.006, 22.553], [10.083, 8.939, 20.083], [7.116, 6.126, 22.843], [3.92, 6.078, 20.144], [5.569, 8.649, 13.194], [1.87, 8.784, 23.936], [0.12, 6.12, 22.84], [0.562, 7.453, 16.736], [3.494, 8.797, 19.229], [1.875, 7.531, 22.351], [7.108, 2.244, 24.316], [3.623, 7.493, 24.308], [8.867, 5.01, 22.56], [2.655, 10.066, 16.957], [3.616, 0.873, 22.835], [2.117, 6.062, 14.266], [8.998, 7.079, 18.211], [8.894, 7.783, 15.701], [0.425, 0.839, 20.723], [0.124, 7.49, 24.307], [-0.236, 6.142, 20.668], [1.867, 5.004, 22.55], [8.867, 8.789, 23.94], [0.003, 3.41, 20.47], [2.548, 7.946, 16.747], [0.117, 9.931, 24.366], [0.127, 4.933, 19.142], [7.268, 7.042, 16.987], [9.009, 1.434, 18.67], [1.864, -0.244, 22.547], [0.115, 0.872, 22.84], [1.865, 3.536, 23.943], [7.204, 9.213, 17.255], [5.368, 7.535, 22.351], [0.73, 7.5, 14.632], [9.31, 0.157, 15.745], [5.611, 1.206, 16.497], [4.482, 3.521, 19.485], [3.547, 1.135, 20.747], [1.582, 9.42, 20.16], [2.38, 10.321, 13.331], [2.038, 0.7, 18.663], [0.396, 5.246, 13.154], [7.127, 2.814, 16.686], [6.711, 5.166, 17.851], [1.001, 5.437, 15.985], [10.28, 1.842, 11.588], [9.023, 10.013, 18.196], [7.808, 9.331, 14.531], [3.78, 9.537, 14.859], [4.399, 4.032, 12.152], [7.371, 8.921, 19.745], [3.88, 6.909, 14.445], [2.29, 3.523, 16.54], [9.398, 6.166, 14.286], [1.303, 6.51, 18.473], [1.445, -0.038, 15.38]]}, "run_times": ["melt and quench of 2 cells with the learned potential PET-MAD, 64 runs (167 atoms): 2,022 to 11,481 s each on 4 vCPUs (AMD EPYC, Intel Xeon).", "r²SCAN relaxation, 128 runs (167 atoms): 419 to 11,751 s each on 16 vCPUs (AMD EPYC, Intel Xeon).", "HSE06 single point, 4 runs (167 atoms): 603 to 1,278 s each on 16 vCPUs (AMD EPYC, Intel Xeon)."]}